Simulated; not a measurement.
{"title": "Dissociative adsorption, on bare W(110): N₂H₄ dissociates at its N–N bond", "sort": "dissociative adsorption", "process": "Steps of this sort occur in chemical vapour and atomic layer deposition. These molecules and this surface are one of many combinations that were calculated for comparison, and need not be a working process.", "equation": "N₂H₄ → NH₂* + NH₂*", "notation": "A star marks what is bound to the surface.", "surface": "bare W(110)", "molecules": ["N₂H₄, hydrazine"], "series": [{"series": "on several surfaces: N₂H₄ dissociates at its N–N bond", "what_changes": "the surface", "here": "bare W(110)"}], "method": {"slab": "The slab was cut from the bulk crystal, with 4 atomic layers. The lowest 2 are held at the bulk's places. The cell has r²SCAN+rVV10's own lattice constants. For this record DFT relaxed all but the 32 held atoms of the slab's 64 (W₆₄), in a periodic cell of 10.95 by 10.95 Å at 109° (1.13 nm²) that is 22.5 Å high.", "dft": "Plane-wave PAW DFT in our DFT code, with a cutoff of 510 eV (around which the plane waves fade out), a 3×3 mesh of k-points centred on Γ, Gaussian smearing of 0.2 eV and a dipole correction. Each gas is one molecule in a box, at the same cutoff. Structures were converged on r²SCAN+rVV10's own forces, to 0.03 eV/Å unless a doubt says otherwise, by our optimiser, in which a learned potential only chooses the next point. Each energy is then a single point with a search for lower electronic states, magnetic ones included. The values in rev-vdW-DF2 and RPBE are such single points on r²SCAN+rVV10's structures, and not those methods' own minima or saddles. RPBE has no dispersion term, so can put a state that dispersion binds, as it does a large adsorbed molecule, far too high.", "search": "Paths were searched with the potential PET-MAD (PET-MAD-S 1.6, learned from r²SCAN without spin), with D3(BJ) added. From 3 choices of reacting atoms it relaxed 206 poses with the bonds half made, tried to climb from 18 of them to saddles, and drove the bonds from 20 other starts, and found 21 paths, repeats included. The choices were of these sorts: over one W atom; with the molecule's N brought to a W atom bonded to ten W, and its N to a W atom bonded to ten W. A second learned potential made 131 further searches for saddles and relaxed 200 poses of the adsorbed gas. The path that is given began as the second potential's proposal. 6 of the lowest paths were then tried in DFT. The record gives one that runs downhill from the gas if there is one, and otherwise the lowest, preferring those without side reactions. Each saddle has a negative curvature in DFT, and was followed down on both sides. A lower path, or another reaction altogether, may exist. Any barrier between the gas and the path's start wasn't searched for in DFT.", "zero_point_terms": "They are harmonic, from the vibrations of 7 atoms at and around the reacting bonds, with all the others held. Each is for r²SCAN+rVV10's own states, and needn't suit a method whose value is between others.", "warnings": "The optimiser's points go through the program's interface for dynamics, which can warn of a trajectory's energy whenever the search jumps to an unrelated structure. A real change of electronic state at a given structure shows against its single point, and is then listed as a doubt."}, "known_errors": ["This sort of step missed our check against measurements. Against 10 barriers from the gas to the dissociation of H₂, CH₄ and NH₃ on elemental metals, derived from experiments, r²SCAN+rVV10 was off by 0.34 eV on average (55% of their mean size), and too low in 9. Of 24 differences over 0.3 eV between those cases, r²SCAN+rVV10 had the right sign in 24, and was off by 0.26 eV (35%) on average. Most of the references are for a rigid face, where ours relaxes. That of H₂ on Ru is on the way in from the gas, where ours is a later saddle. No precursor was checked.", "In 97 random steps of this kind, searched with one potential, a second search with twice the tries found a path more than 0.1 eV lower, or one with no barrier, in 16, where barriers averaged 0.9 eV. Three slower ones hadn't ended, and neither search can find a mechanism that wasn't among its routes.", "On our structures, mostly of non-metals, VASP's single points repeated 133 of r²SCAN+rVV10's barriers to 0.008 eV on average (1% of their mean size), and 159 reaction energies to 0.012 eV (1%). A finer k-mesh moved such values by under 0.01 eV on average (under 1%), and by 0.17 eV at most.", "Energies are electronic ones, extrapolated to no smearing, with no zero-point, thermal or entropy terms and no spin–orbit coupling. They hold for this slab and coverage, and the slab's size wasn't varied for this case."], "reacting_bonds": {"site_and_mechanism": "over one W atom (as the search began, since a pair that it drew together doesn't meet on the path)", "bonds_to_break": ["N65–N66"], "pairs_that_the_search_drew_together": ["N65–W52", "N66–W52"]}, "outcome": "One saddle was found on the path.", "values": [{"quantity": "barrier", "definition": "The energy of the saddle less that of the path's start.", "eV": {"r²SCAN+rVV10": 0.36, "rev-vdW-DF2": 0.25, "RPBE": 0.25}, "agreement": "The slab's 2 methods with dispersion span 0.11 eV, or 31% of r²SCAN+rVV10's value.", "zero_point_term_to_add_eV": {"r²SCAN+rVV10": -0.11}}, {"quantity": "saddle's energy from the gas", "definition": "The energy of the saddle less that of the reactants apart. It's negative where the saddle lies below the gas's level.", "eV": {"r²SCAN+rVV10": -1.67, "rev-vdW-DF2": -1.59, "RPBE": -0.77}, "agreement": "The slab's 2 methods with dispersion agree on the sign, and span 0.08 eV, or 5% of r²SCAN+rVV10's value. RPBE, without dispersion, has the same sign as r²SCAN+rVV10.", "zero_point_term_to_add_eV": {"r²SCAN+rVV10": -0.03}}, {"quantity": "reverse barrier", "definition": "The energy of the saddle less that of the path's end.", "eV": {"r²SCAN+rVV10": 2.66, "rev-vdW-DF2": 2.43, "RPBE": 2.44}, "agreement": "The slab's 2 methods with dispersion span 0.23 eV, or 9% of r²SCAN+rVV10's value.", "zero_point_term_to_add_eV": {"r²SCAN+rVV10": 0.01}}, {"quantity": "adsorption energy", "definition": "The energy of the path's start less that of the reactants apart. It's negative where the gas binds, before it reacts. Only places near the reacting sites were searched.", "eV": {"r²SCAN+rVV10": -2.04, "rev-vdW-DF2": -1.84, "RPBE": -1.02}, "agreement": "The slab's 2 methods with dispersion agree on the sign, and span 0.20 eV, or 10% of r²SCAN+rVV10's value. RPBE, without dispersion, has the same sign as r²SCAN+rVV10.", "zero_point_term_to_add_eV": {"r²SCAN+rVV10": 0.09}}, {"quantity": "reaction energy", "definition": "The energy of the path's end less that of the reactants apart. It's negative where the step releases energy. The product is the minimum in which this path ends, and may not be the lowest.", "eV": {"r²SCAN+rVV10": -4.34, "rev-vdW-DF2": -4.02, "RPBE": -3.21}, "agreement": "The slab's 2 methods with dispersion agree on the sign, and span 0.32 eV, or 7% of r²SCAN+rVV10's value. RPBE, without dispersion, has the same sign as r²SCAN+rVV10.", "zero_point_term_to_add_eV": {"r²SCAN+rVV10": -0.04}}, {"quantity": "reaction energy to the lowest product found", "definition": "The same equation's energy, to the lowest product of a separate search over sites and conformers, which a learned potential proposed and DFT relaxed. No path to that product was calculated. This case's series take this value. Its route or site, before it relaxed: over one W atom. In it N65 is bonded to H67, H68, W56 and W52; N66 is bonded to H70, H69, W63 and W51.", "eV": {"r²SCAN+rVV10": -4.93, "rev-vdW-DF2": -4.58, "RPBE": -3.63}, "agreement": "The slab's 2 methods with dispersion agree on the sign, and span 0.35 eV, or 7% of r²SCAN+rVV10's value. RPBE, without dispersion, has the same sign as r²SCAN+rVV10."}], "rate_constants": {"about": "log₁₀ of rates in s⁻¹ over one saddle at one site, by harmonic transition-state theory. Each takes its method's energies, and r²SCAN+rVV10's quantum vibrations of the atoms that the zero-point terms cover, with those under 50 cm⁻¹ raised to that. The spread is that of the methods with dispersion. It isn't the whole error, since tunnelling, other paths, anharmonic motion and the other atoms' entropy are left out. None is given where a barrier is too low for the theory, or from a molecule that the method binds by under 3kT. They haven't been checked against measurements, and aren't rates of growth or etching.", "tables": [{"of": "From the path's start over the saddle. The molecule can desorb instead, so this doesn't rank gases by how readily they react.", "rates": [{"celsius": 100, "log10_per_second": {"r²SCAN+rVV10": 9.5, "rev-vdW-DF2": 11.1, "RPBE": 11.1}, "spread_in_decades": 1.6}, {"celsius": 200, "log10_per_second": {"r²SCAN+rVV10": 10.3, "rev-vdW-DF2": 11.6, "RPBE": 11.6}, "spread_in_decades": 1.3}, {"celsius": 300, "log10_per_second": {"r²SCAN+rVV10": 10.9, "rev-vdW-DF2": 11.9, "RPBE": 11.9}, "spread_in_decades": 1.0}, {"celsius": 400, "log10_per_second": {"r²SCAN+rVV10": 11.3, "rev-vdW-DF2": 12.2, "RPBE": 12.2}, "spread_in_decades": 0.9}]}, {"of": "Backwards from the path's end over the saddle.", "rates": [{"celsius": 100, "log10_per_second": {"r²SCAN+rVV10": -23.5, "rev-vdW-DF2": -20.4, "RPBE": -20.5}, "spread_in_decades": 3.1}, {"celsius": 200, "log10_per_second": {"r²SCAN+rVV10": -15.8, "rev-vdW-DF2": -13.4, "RPBE": -13.5}, "spread_in_decades": 2.4}, {"celsius": 300, "log10_per_second": {"r²SCAN+rVV10": -10.9, "rev-vdW-DF2": -8.8, "RPBE": -8.9}, "spread_in_decades": 2.1}, {"celsius": 400, "log10_per_second": {"r²SCAN+rVV10": -7.4, "rev-vdW-DF2": -5.6, "RPBE": -5.7}, "spread_in_decades": 1.8}]}]}, "states": {"about": "All of these are r²SCAN+rVV10's, unless a key names another method. An atom's number is its place in the cell, and a bonded neighbour is any atom within about 1.3 times the sum of the covalent radii, which at a saddle can be a mere contact. Energies count from the surface before the step, with any arriving gas far away. An imaginary wavenumber is from DFT's curvature along a direction that the optimiser's model gave, so its size is a lower limit. Stiff vibrations are the harmonic ones above 1300 cm⁻¹, of the atoms around the reacting bonds alone. Where a molecule has no bound empty level, its LUMO is a state of its box. A d band's centre is taken from 10 eV below the Fermi level to 5 eV above. The dipole is the whole cell's, and is positive where its positive end is on top.", "in_order": [{"state": "the surface before the step", "is": "a minimum", "bonded_neighbours_Å": {"W52": "10 W at 2.68 to 3.16"}, "bader_charges_e": {"W52": -0.06}, "work_function_eV": 4.99, "d_band_centres_from_the_fermi_level_eV": {"W52": -0.2}, "dipole_e_Å": 0.06}, {"state": "the arriving gas", "is": "a molecule of N₂H₄", "lengths_Å": {"N65–N66": 1.43}, "stiff_vibrations_per_cm": [1305, 1338, 1673, 1686, 3441, 3453, 3547, 3556], "bonded_neighbours_Å": {"N65": "H68 1.01, H67 1.02, N66 1.43", "N66": "H69 1.01, H70 1.02, N65 1.43"}, "bader_charges_e": {"N65": -0.69, "N66": -0.69}, "homo_lumo_gap_eV": {"r²SCAN+rVV10": 5.77}}, {"state": "the path's start", "is": "a minimum", "energy_eV": -2.04, "lengths_Å": {"N65–N66": 1.46, "N65–W52": 3.79, "N66–W52": 3.38}, "stiff_vibrations_per_cm": [1371, 1580, 1591, 3374, 3378, 3463, 3469], "bonded_neighbours_Å": {"W52": "10 W at 2.63 to 3.21", "N65": "H68 1.02, H67 1.02, N66 1.46, W53 2.28", "N66": "H69 1.02, H70 1.02, N65 1.46, W56 2.28"}, "bader_charges_e": {"W52": -0.12, "N65": -0.79, "N66": -0.79, "sum over the atoms from the gas": 0.06}, "work_function_eV": 3.75, "dipole_e_Å": 0.83, "other_bonds_since_the_reactants": "W53–N65 and W56–N66 formed"}, {"state": "the saddle", "is": "a saddle", "energy_eV": -1.67, "lengths_Å": {"N65–N66": 1.8, "N65–W52": 3.72, "N66–W52": 3.47}, "imaginary_wavenumber_per_cm": 626, "stiff_vibrations_per_cm": [1479, 1509, 3412, 3416, 3526, 3527], "bonded_neighbours_Å": {"W52": "10 W at 2.63 to 3.21", "N65": "H67 1.02, H68 1.02, N66 1.80, W53 2.15", "N66": "H70 1.02, H69 1.02, N65 1.80, W56 2.15"}, "bader_charges_e": {"W52": -0.11, "N65": -0.91, "N66": -0.91, "sum over the atoms from the gas": -0.21}, "work_function_eV": 3.89, "dipole_e_Å": 0.74, "other_bonds_since_the_reactants": "W53–N65 and W56–N66 formed"}, {"state": "the path's end", "is": "a minimum", "energy_eV": -4.34, "lengths_Å": {"N65–N66": 3.36, "N65–W52": 3.95, "N66–W52": 4.44}, "stiff_vibrations_per_cm": [1523, 1560, 3423, 3502, 3508, 3598], "bonded_neighbours_Å": {"W52": "10 W at 2.66 to 3.20", "N65": "H68 1.01, H67 1.01, W53 1.98", "N66": "H69 1.01, H70 1.02, W60 2.17, W56 2.17"}, "bader_charges_e": {"W52": -0.1, "N65": -1.23, "N66": -1.3, "sum over the atoms from the gas": -0.99}, "work_function_eV": 4.21, "dipole_e_Å": 0.54, "other_bonds_since_the_reactants": "W53–N65, W56–N66 and W60–N66 formed"}]}, "structures": {"about": "Positions in Å of the reacting groups and the atoms that hold them, with the vacuum along +z. The slab is periodic in its plane, so two bonded atoms may be printed a cell apart. The minima and saddles are r²SCAN+rVV10's.", "the path's start": "W52 4.52 2.55 12.60; W53 6.36 5.18 12.72; W56 7.33 2.56 12.72; W60 10.05 2.60 12.64; N65 6.75 4.60 14.89; N66 6.94 3.15 14.89; H67 6.03 4.87 15.55; H68 7.63 5.02 15.18; H69 6.06 2.72 15.18; H70 7.66 2.88 15.55", "the saddle": "W52 4.53 2.55 12.60; W53 6.37 5.18 12.75; W56 7.32 2.56 12.75; W60 10.06 2.60 12.63; N65 6.55 4.72 14.85; N66 7.14 3.02 14.85; H67 5.67 4.64 15.35; H68 7.22 5.23 15.41; H69 6.46 2.52 15.41; H70 8.02 3.10 15.36", "the path's end": "W52 4.56 2.57 12.62; W53 6.40 5.18 12.87; W56 7.27 2.57 12.69; W60 10.03 2.58 12.73; N65 6.49 5.21 14.84; N66 8.64 2.68 14.38; H67 6.00 4.55 15.44; H68 6.91 5.95 15.39; H69 8.72 1.89 15.01; H70 8.51 3.52 14.94"}, "run_times": ["search for the step's paths with the learned potential PET-MAD and D3(BJ) (70 atoms): 2,013 s on 16 vCPUs (AMD EPYC).", "first guesses at the step's saddles with the learned potential PET-MAD and D3(BJ) (70 atoms): 268 s on 16 vCPUs (AMD EPYC).", "searches for saddles and their ends with a learned potential, and not DFT, 3 runs (70 atoms): 11 to 53 s each on one shared H100.", "turning groups about their bonds, with no energies: 2 s on 4 vCPUs (AMD EPYC).", "relaxations with a learned potential, and not DFT, 2 runs (70 atoms): 11 to 41 s each on one shared H100.", "checks of the proposed structures with the learned potential PET-MAD and D3(BJ), 2 runs (70 atoms): 15 to 66 s each on 8 vCPUs (AMD EPYC).", "r²SCAN+rVV10 relaxation in our DFT code, with the learned potential PET-MAD choosing the steps, 9 runs (64 to 70 atoms): 97 to 633 s each on 16 vCPUs (AMD EPYC, Intel Xeon).", "r²SCAN+rVV10 single point in our DFT code, with a search for lower electronic states, 12 runs (64 to 70 atoms): 439 to 1,517 s each on 16 vCPUs (AMD EPYC, AMD EPYC 9755, Intel Xeon, Intel Xeon Platinum 8488C).", "r²SCAN+rVV10 relaxation of a molecule in our DFT code, with the learned potential PET-MAD choosing the steps (6 atoms): 12 s on 8 vCPUs (AMD EPYC).", "r²SCAN+rVV10 single point of a molecule in our DFT code, with a search for lower electronic states (6 atoms): 12 s on 8 vCPUs (AMD EPYC).", "r²SCAN+rVV10 search for saddles and their ends in our DFT code, with the learned potential PET-MAD choosing the steps (70 atoms): 3,321 s on 16 vCPUs (Intel Xeon).", "search for the lowest product with the learned potential PET-MAD and D3(BJ) (70 atoms): 162 s on 16 vCPUs (Intel Xeon).", "rev-vdW-DF2 single point in our DFT code, with a search for lower electronic states, 2 runs (64 to 70 atoms): 319 to 504 s each on 16 vCPUs (AMD EPYC, Intel Xeon).", "RPBE single point in our DFT code, with a search for lower electronic states, 2 runs (64 to 70 atoms): 286 to 375 s each on 16 vCPUs (AMD EPYC).", "rev-vdW-DF2 single point of a molecule in our DFT code, with a search for lower electronic states (6 atoms): 9 s on 8 vCPUs (AMD EPYC).", "RPBE single point of a molecule in our DFT code, with a search for lower electronic states (6 atoms): 5 s on 8 vCPUs (AMD EPYC).", "rev-vdW-DF2 single points on 3 structures in our DFT code, with a search for lower electronic states (70 atoms): 3,093 s on 16 vCPUs (Intel Xeon).", "RPBE single points on 3 structures in our DFT code, with a search for lower electronic states (70 atoms): 1,173 s on 16 vCPUs (AMD EPYC 9755).", "r²SCAN+rVV10 force constants by finite differences in our DFT code, 4 runs (64 to 70 atoms): 190 to 2,072 s each on 16 vCPUs (AMD EPYC, Intel Xeon).", "r²SCAN+rVV10 force constants by finite differences in our DFT code (6 atoms): 61 s on 8 vCPUs (AMD EPYC)."]}